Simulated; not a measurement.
{"formula": "Sr3PuRe2N8", "space_group": "P-3m1", "property": "orbital make-up of the electronic states", "method": {"name": "r²SCAN, with Löwdin's projections of the states", "program": "our DFT code", "known_error": "In our tests on 61 crystals, our DFT code and VASP agreed within 0.05 eV on a centre and 1 point on a share nine times in ten, but another choice of orbitals often changes a share by 10 to 60% of itself, and typically moves a centre by 0.1 eV, or by 0.3 for an early metal's d and 0.7 for a metal's p."}, "notes": ["Our DFT code projects the states on free atoms' orbitals, made orthogonal by Löwdin's method, and our own script averages over energy, so counts and shares are approximate.", "A shell's centre is the mean energy of the middle 80% of its filled states, over all its element's atoms, and its marks are the means around their 10% and 90% points. Its count includes its share of the bonds, so a formally empty shell has one too.", "What a shell has below the lowest energy that is counted, as in the 2s bands of N, O and F, is left out, so its count can be short.", "Energies are from the valence-band top, and states are counted down to −12 eV. A shell may have gaps between its marks, so its centre is a mean and needn't be a level. Weight in a distant band can pull a mark far out, and the centre too.", "In reality the 5f states of Pu are much changed by spin–orbit coupling and by correlation, which are left out, so their figures are only a rough guide.", "The shares of the highest filled and the lowest empty state are means over any states that are degenerate with them. Those within 0.3 eV can differ, since a flatter band nearby can outweigh that state.", "The rest of the states lies in shells that aren't named, such as most elements' outer s, or in no orbital, as between the atoms. Most metals' empty p shells aren't projected on, so their neighbours' counts and shares take in part of that weight.", "The empty d shell of Sr is projected on for the shares, and not for the counts.", "The d shells of Sr and Pu are wide enough to take in part of the neighbours' states, so their weight in the filled states can be too high.", "These states are calculated without spin–orbit coupling, which would split Re 5d.", "The remaining notes are on the crystal's structure and ground state.", "A partly filled 5f shell has several states in r²SCAN, and a calculation can end in one that is up to 0.1 eV per atom above the lowest, with another gap and another ranking of the magnetic orders.", "r²SCAN puts the filled 5f levels of plutonium too high and the empty ones too low, so the real gap may be much wider than r²SCAN's.", "r²SCAN can choose the wrong magnetic order, or give one to a crystal that really has none."], "caution": "The crystal's structure or ground state is in some doubt; see the notes after the results.", "values": {"filled_shells": {"Pu 6d": {"electrons_per_atom": 1.8, "centre_eV": -3.88, "lower_mark_eV": -5.4, "upper_mark_eV": -2.0}, "Pu 5f": {"electrons_per_atom": 5.0, "centre_eV": -1.27, "lower_mark_eV": -3.2, "upper_mark_eV": -0.2}, "Re 5d": {"electrons_per_atom": 4.2, "centre_eV": -4.96, "lower_mark_eV": -5.5, "upper_mark_eV": -3.7}, "N 2p": {"electrons_per_atom": 4.1, "centre_eV": -3.0, "lower_mark_eV": -5.3, "upper_mark_eV": -1.1}}, "shares_within_0.3_eV_of_the_valence_band_top_percent": {"Pu 5f": 63, "N 2p": 31, "Sr 4d": 2, "Re 5d": 1, "the rest": 3}, "shares_within_0.3_eV_of_the_conduction_band_bottom_percent": {"Pu 5f": 79, "N 2p": 11, "Re 5d": 5, "Sr 4d": 2, "the rest": 3}, "shares_of_the_highest_filled_state_percent": {"Pu 5f": 57, "N 2p": 38, "Sr 4d": 2, "the rest": 2}, "shares_of_the_lowest_empty_state_percent": {"Pu 5f": 85, "N 2p": 6, "Re 5d": 4, "Sr 4d": 3, "the rest": 3}}, "structure": {"cell": {"a": 5.976, "c": 7.466}, "sites": [["Sr", "1a", 0, 0, 0], ["Sr", "2d", "1/3", "2/3", 0.337], ["Pu", "1b", 0, 0, 0.5], ["Re", "2d", "1/3", "2/3", 0.7831], ["N", "2d", "1/3", "2/3", 0.017], ["N", "6i", 0.1693, 0.8307, 0.6925]], "relaxed_in": "r²SCAN", "starting_structure": "a calculated one from the Alexandria database"}, "ground_state": {"method": "r²SCAN", "program": "our DFT code", "energy_above_hull_meV_per_atom": 0, "magnetic_order": "antiferromagnetic"}, "notes_on_the_results": {"notes": ["The remaining notes are on the crystal's structure and ground state.", "The ground state's moments on plutonium are the spins alone, without the orbital moments that spin–orbit coupling brings. The real moments on plutonium, and their order, may be quite different, or they may vanish."]}, "run_times": {"this_property": ["Our DFT code, r²SCAN single point with density of states, 2 runs (28 atoms, 60 k-points, 480-point k-mesh for the density of states, spin-polarised): 2.2 to 2.9 min each on 16 vCPUs (AMD EPYC).", "Of these, the runs added for the analysis of the shells (methods run: r²SCAN) used 35 vCPU-minutes.", "Of these, the runs added for the analysis of the band edges (methods run: r²SCAN) used 46 vCPU-minutes.", "A calculation may also rest on runs that weren't added for it."]}}